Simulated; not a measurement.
{"formula": "YBi2O4Cl", "space_group": "P4/mmm", "property": "infrared spectrum", "method": {"name": "r²SCAN, from the harmonic vibrations at Γ and the Born charges", "program": "dft", "known_error": "In our tests of r²SCAN on 200 measured infrared and Raman lines of 41 crystals, half of the frequencies were within 1.6% and nine in ten within 7%, soft ones worst, but no intensity was compared with a measurement."}, "notes": ["By symmetry, the optical modes are 2A1g + B1g + 3Eg, seen in Raman spectra alone; 3A2u + 4Eu, seen in infrared spectra alone; and B2u, seen in neither.", "Only a few kinds of bond are examined in naming a mode's motion, so it may also stretch others.", "The lines are at their harmonic, transverse frequencies. Stability away from Γ wasn't calculated. Intensities are areas, averaged over directions and for a mole of the formula as it's written. A relative one has the largest as 100, and is null where symmetry forbids the line. Brackets give the direction of the field that is absorbed. Only the main shares of the kinetic energy are given.", "The values leave out spin–orbit coupling.", "The remaining notes are on the crystal's structure and ground state.", "The gap in r²SCAN is typically 20 to 30% too narrow, by our tests.", "With spin–orbit coupling a gap in r²SCAN is usually too narrow, so it needn't be nearer the real one than the gap without."], "values": {"infrared_active_lines": 7, "strongest_line_cm-1": 285, "its_intensity_km_per_mol": 4228, "total_intensity_km_per_mol": 6975, "highest_polar_longitudinal_frequency_cm-1": 554, "lines": [{"frequency_cm-1": 57, "symmetry": "Eg", "relative_intensity": null, "raman_active": true, "kinetic_energy": "Bi 96%"}, {"frequency_cm-1": 94, "symmetry": "Eu (⊥ c)", "relative_intensity": 14, "raman_active": false, "kinetic_energy": "Cl 88%"}, {"frequency_cm-1": 110, "symmetry": "A2u (∥ c)", "relative_intensity": 7, "raman_active": false, "kinetic_energy": "Cl 89%"}, {"frequency_cm-1": 125, "symmetry": "A1g", "relative_intensity": null, "raman_active": true, "kinetic_energy": "Bi 96%"}, {"frequency_cm-1": 134, "symmetry": "Eu (⊥ c)", "relative_intensity": 0, "raman_active": false, "kinetic_energy": "Y 71%, Bi 17%"}, {"frequency_cm-1": 242, "symmetry": "A2u (∥ c)", "relative_intensity": 0, "raman_active": false, "kinetic_energy": "Y 70%, Bi 25%"}, {"frequency_cm-1": 278, "symmetry": "Eg", "relative_intensity": null, "raman_active": true, "kinetic_energy": "O 96%", "motion": "stretches Bi–O and Y–O"}, {"frequency_cm-1": 285, "symmetry": "Eu (⊥ c)", "relative_intensity": 100, "raman_active": false, "kinetic_energy": "O 83%", "motion": "stretches Y–O"}, {"frequency_cm-1": 316, "symmetry": "B2u", "relative_intensity": null, "raman_active": false, "kinetic_energy": "O 100%", "motion": "stretches Y–O and Bi–O"}, {"frequency_cm-1": 432, "symmetry": "B1g", "relative_intensity": null, "raman_active": true, "kinetic_energy": "O 100%", "motion": "stretches Y–O and Bi–O"}, {"frequency_cm-1": 435, "symmetry": "A2u (∥ c)", "relative_intensity": 29, "raman_active": false, "kinetic_energy": "O 86%", "motion": "stretches Y–O"}, {"frequency_cm-1": 468, "symmetry": "Eg", "relative_intensity": null, "raman_active": true, "kinetic_energy": "O 100%", "motion": "stretches Bi–O and Y–O"}, {"frequency_cm-1": 470, "symmetry": "Eu (⊥ c)", "relative_intensity": 15, "raman_active": false, "kinetic_energy": "O 100%", "motion": "stretches Bi–O"}, {"frequency_cm-1": 549, "symmetry": "A1g", "relative_intensity": null, "raman_active": true, "kinetic_energy": "O 96%", "motion": "stretches Y–O and Bi–O"}]}, "structure": {"cell": {"a": 3.86, "c": 8.981}, "sites": [["Y", "1a", 0, 0, 0], ["Bi", "2h", 0.5, 0.5, 0.2773], ["O", "4i", 0, 0.5, 0.1538], ["Cl", "1b", 0, 0, 0.5]], "relaxed_in": "r²SCAN", "starting_structure": "a measured one from the Crystallography Open Database"}, "ground_state": {"method": "r²SCAN", "program": "dft", "energy_above_hull_meV_per_atom": 0, "magnetic_order": "none"}, "notes_on_the_results": {"notes": ["The Born charges, as means over directions and each element's atoms, are 4.08 for Y, 4.21 for Bi, −2.66 for O and −1.86 for Cl. A line's dipole needn't follow from the mean Born charges, since their principal values run from 2.68 to 4.98 for Bi and from −3.74 to −2.11 for O."]}, "run_times": {"this_property": ["r²SCAN DFPT Γ-point phonons, permittivity and Born charges with their ground state (8 atoms, 100 k-points, further k-points of its own for the field's response): 18 s on 16 vCPUs (AMD EPYC)."]}}